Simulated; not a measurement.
{"formula": "SiO2", "space_group": "P2_1/c", "property": "band gap", "method": {"name": "HSE06, without phonons or spin–orbit coupling, but for the values that name the coupling", "program": "dft"}, "notes": ["HSE06's band edges were sought on its k-mesh, at points where the ground state's bands lie at or near their edges, and where its own levels pointed to a narrower gap. So a place that symmetry doesn't fix is usually taken from those bands, and is only rough.", "Coordinates of k are in the reciprocal axes of the conventional cell.", "The remaining notes are on the crystal's structure and ground state.", "A crystal with this formula and space group has been made, but this one began from another, predicted structure, and needn't have the same arrangement of atoms."], "caution": "The crystal's structure or ground state is in some doubt; see the notes after the results.", "values": {"band_gap_eV": 7.56, "gap_type": "indirect, but nearly direct", "valence_top_at": "near k = (0.5, 0, −0.42)", "conduction_bottom_at": "Γ", "least_direct_gap_eV": 7.57, "least_direct_gap_at": "Γ", "band_gap_with_spin_orbit_eV": 7.56}, "measured": ["Measured on SiO2 (quartz, P3121): band gap 9.0 eV (approximate).", "Measured on SiO2 (hexagonal, P3121): band gap 8.9 eV (direct).", "Measured on SiO2 (P42/mnm): optical gap 8.75 eV (single crystal, 290 K, optical absorption threshold)."], "structure": {"cell": {"a": 5.102, "b": 8.171, "c": 9.377, "beta": 119.96}, "sites": [["Si", "4e", 0.1559, 0.2502, 0.105], ["Si", "4e", 0.2126, 0.6023, 0.2521], ["O", "4e", 0.0063, 0.1174, 0.1704], ["O", "4e", 0.0789, 0.7062, 0.0839], ["O", "4e", 0.2403, 0.0873, 0.7168], ["O", "4e", 0.4582, 0.1737, 0.118]], "relaxed_in": "r²SCAN", "starting_structure": "a calculated one from the Materials Project"}, "ground_state": {"method": "r²SCAN", "program": "dft", "energy_above_hull_meV_per_atom": 9, "band_gap_eV": 6.38, "magnetic_order": "none"}, "notes_on_the_results": {"notes": ["Spin–orbit coupling doesn't change the gap in r²SCAN on this structure, and so is taken not to change HSE06's.", "The remaining notes are on the crystal's structure and ground state.", "The crystal lies 9 meV per atom above another structure of this formula, a measured one (COD 9005017) in space group P3_221."], "on_the_method": {"known_error": "In our tests on 19 crystals other than halides to which it gave over 6 eV, HSE06 missed the measured gap, mostly an edge of absorption, by 0.65 eV on average, and was usually too narrow."}}, "run_times": {"this_property": ["HSE06 single point with band energies (24 atoms, 16 k-points, bands at 5 k-points): 19 s on 16 vCPUs (AMD EPYC).", "r²SCAN+SOC single point with band energies (24 atoms, 36 k-points, with a search for the band edges over many further k-points): 9 s on 16 vCPUs (AMD EPYC).", "Together these used 7.5 vCPU-minutes.", "Of these, the runs added for a study of the band edges with spin–orbit coupling (methods run: r²SCAN+SOC) used 2.4 vCPU-minutes.", "A calculation may also rest on runs that weren't added for it."]}}